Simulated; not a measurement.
{"formula": "YAgCdF6", "space_group": "P4_2nm", "property": "relaxed structure and formation energy", "method": {"name": "r²SCAN", "program": "dft", "known_error": "On oxides and halides in our tests, it missed measured formation enthalpies by 0.07 eV per atom and volumes by 1% on average. Its competing phases and elements may have used any of our builds. Put on one zero, their energies agreed within 0.13 meV per atom in nine of ten, but about one magnetic run in fifty ended in another state."}, "notes": ["A learned potential took the relaxation's first steps, and DFT finished it. No distortion of lower symmetry was looked for, except any that an order of spins or orbitals brings, so the crystal may be unstable against one.", "The hull is built from a list of measured and predicted phases of these elements, in the same method. Most of those were relaxed by a learned potential and then loosely by DFT, which in a few left the potential's cell as it was.", "In our tests the cohesive energies of 22 transition metals missed by 0.4 eV per atom on average, and a compound carries its elements' errors in proportion.", "A label such as F1 counts that element's sites, in the structure's order.", "The formation energy is relative to fcc Ag, hcp Y (ferromagnetic in r²SCAN, unlike the real metal; the moments lower that metal by about 40 meV per Y atom), hcp Cd and F₂ molecules.", "Our list of phases has no other structure of this formula, so none was compared.", "r²SCAN puts Cu's and Ag's filled d levels too high, so such a compound's gap is typically 1 to 2 eV too narrow, and can close."], "structure": {"cell": {"a": 5.254, "c": 10.695}, "sites": [["Ag", "2a", 0, 0, 0], ["Y", "2a", 0, 0, 0.3328], ["Cd", "2a", 0, 0, 0.6673], ["F", "4c", 0.1798, 0.1798, 0.4962], ["F", "4c", 0.204, 0.204, 0.1869], ["F", "4c", 0.208, 0.208, 0.8186]], "relaxed_in": "r²SCAN", "before_relaxation": {"source": "a calculated one from the Alexandria database", "space_group": "P4_2nm", "cell": {"a": 5.342, "c": 10.859}, "sites": [["Ag", "2a", 0, 0, 0], ["Y", "2a", 0, 0, 0.3329], ["Cd", "2a", 0, 0, 0.6679], ["F", "4c", 0.1791, 0.1791, 0.4958], ["F", "4c", 0.2039, 0.2039, 0.1885], ["F", "4c", 0.2097, 0.2097, 0.8185]]}}, "values": {"formation_energy_eV_per_atom": -2.99, "energy_above_hull_meV_per_atom": 99, "cohesive_energy_eV_per_atom": 4.47, "band_gap_eV": 2.61, "gap_is_direct": false, "least_direct_gap_eV": 2.74, "density_g_per_cm3": 4.76, "volume_Å3_per_atom": 16.4, "magnetic_order": "none", "dimensions_of_bonding": 3, "is_polar": true, "nearest_neighbours_Å": {"Y–F": 2.17, "Cd–F": 2.21, "Ag–F": 2.38}, "neighbours": {"Ag": "6 F (2 at 2.38, 2 at 2.48 and 2 at 2.51 Å) [AgF₆ octahedron, angles 74 to 104°]", "Y": "6 F (2 at 2.17, 2 at 2.18 and 2 at 2.20 Å) [YF₆ octahedron, angles 75 to 98°]", "Cd": "6 F (2 at 2.21, 2 at 2.24 and 2 at 2.27 Å) [CdF₆ octahedron, angles 72 to 100°]", "F1": "1 Y at 2.20 Å, 1 Cd at 2.27 Å and 1 Ag at 2.38 Å", "F2": "1 Y at 2.18 Å, 1 Cd at 2.21 Å and 1 Ag at 2.51 Å", "F3": "1 Y at 2.17 Å, 1 Cd at 2.24 Å and 1 Ag at 2.48 Å"}, "shortest_distances_of_other_pairs_Å": {"Ag–Cd": 3.56, "Ag–Y": 3.56, "Y–Cd": 3.58}, "lowest_mixture_of_other_formulas": [{"formula": "YAgF4", "space_group": "Pnma", "share_of_atoms": 0.667, "formation_energy_eV_per_atom": -3.386, "structure_is_by_analogy": true}, {"formula": "CdF2", "space_group": "Fm-3m", "share_of_atoms": 0.333, "formation_energy_eV_per_atom": -2.495, "structure_is_from": "the Materials Project"}], "energy_above_that_mixture_meV_per_atom": 99}, "notes_on_the_results": {"notes": ["Through its 6 F, Ag shares edges with 1 Y and 1 Cd, and corners with 4 Y and 4 Cd. Through its 6 F, Y shares edges with 1 Ag and 1 Cd, and corners with 4 Ag and 4 Cd. Through its 6 F, Cd shares edges with 1 Ag and 1 Y, and corners with 4 Ag and 4 Y.", "No moments survive from a start with parallel spins.", "The band gap is indirect, from R to Γ. The least direct gap lies at Γ."]}, "run_times": {"relaxation_and_ground_state": ["The learned potential PET-MAD, first guess at the structure, which DFT may not use (18 atoms): 13 s on 4 vCPUs (AMD EPYC).", "r²SCAN single point, 2 runs (18 atoms): 31 s (36 k-points, spin-polarised) and 38 s (128 k-points) on 4 vCPUs (Intel Xeon).", "r²SCAN relaxation (18 atoms, 36 k-points, 4 steps): 26 s on 4 vCPUs (Intel Xeon).", "r²SCAN single point with band energies (18 atoms, 36 k-points, bands at 43 k-points): 9 s on 16 vCPUs (Intel Xeon).", "r²SCAN single point with band energies (18 atoms, 36 k-points, bands at 15 k-points): 23 s on 4 vCPUs (Intel Xeon).", "Together these used 11 vCPU-minutes."]}}